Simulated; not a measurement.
{"formula": "RbNbO(P2O7)", "space_group": "P2_1/c", "property": "elastic stiffness", "method": {"name": "r²SCAN, from the stresses under strains of about 1% with the atoms relaxed, at 0 K", "program": "dft", "known_error": "In our tests of r²SCAN on semiconductors and insulators without moments, the bulk modulus was typically 6% from the measured one (167 crystals), and the shear modulus 4%, mostly too high (57)."}, "notes": ["The constants are the independent ones, in Voigt's notation, with x along a and y in the plane of a and b.", "The first three moduli are a polycrystal's, as Hill's means of Reuss's and Voigt's bounds, and they give the sound speeds and the Debye temperature. The hydrostatic bulk modulus is a single crystal's, in the limit of zero pressure. The minimum conductivity is Cahill's estimate of what vibrations alone would carry in the same solid fully disordered, at high temperature, and isn't the crystal's.", "An elastically stable crystal can still have unstable vibrations.", "The remaining notes are on the crystal's structure and ground state.", "A real form can lie above another if it is made at high pressure or temperature. DFT can also misrank two forms, as r²SCAN puts rutile above anatase, and hcp Co above bcc.", "In a wide-gap oxide of Ti, V, Nb, Ta, Mo or W, the gap in r²SCAN is typically 0 to 15% below the measured edge of absorption, by our tests."], "caution": "The crystal's structure or ground state is in some doubt; see the notes after the results.", "structure": {"cell": {"a": 5.206, "b": 12.035, "c": 13.001, "beta": 113.3}, "sites": [["Rb", "4e", 0.1999, 0.1279, 0.4585], ["Nb", "4e", 0.4188, 0.1119, 0.1756], ["P", "4e", 0.0964, 0.7009, 0.8368], ["P", "4e", 0.1186, 0.0688, 0.87], ["O", "4e", 0.0731, 0.1794, 0.7959], ["O", "4e", 0.0819, 0.2108, 0.1369], ["O", "4e", 0.1354, 0.5975, 0.9025], ["O", "4e", 0.172, 0.5231, 0.6526], ["O", "4e", 0.2779, 0.1069, 0.9871], ["O", "4e", 0.2725, 0.513, 0.3249], ["O", "4e", 0.3713, 0.7454, 0.346], ["O", "4e", 0.465, 0.621, 0.1809]], "relaxed_in": "r²SCAN", "starting_structure": "a calculated one from the Materials Project"}, "values": {"bulk_modulus_GPa": 34.4, "shear_modulus_GPa": 20.8, "young_modulus_GPa": 51.9, "poisson_ratio": 0.25, "elastically_stable": true, "elastic_constants_GPa": {"C11": 81.7, "C12": 10.1, "C13": 14.7, "C22": 78.5, "C23": 25.3, "C33": 52.9, "C44": 10.7, "C55": 17.5, "C66": 33.0, "C15": 2.9, "C25": 1.3, "C35": -5.2, "C46": 1.7}, "density_g_per_cm3": 3.27, "hydrostatic_bulk_modulus_GPa": 34.1, "bulk_modulus_bounds_GPa": [34.1, 34.8], "shear_modulus_bounds_GPa": [18.4, 23.1], "universal_anisotropy_index": 1.3, "bulk_over_shear_modulus": 1.66, "young_moduli_along_x_y_z_GPa": [76.4, 65.5, 41.0], "linear_compressibilities_along_x_y_z_per_TPa": [8.91, 7.34, 13.1], "longitudinal_sound_speed_km_per_s": 4.36, "transverse_sound_speed_km_per_s": 2.52, "mean_sound_speed_km_per_s": 2.8, "debye_temperature_K": 333, "minimum_lattice_thermal_conductivity_W_per_m_K": 0.84}, "ground_state": {"method": "r²SCAN", "program": "dft", "energy_above_hull_meV_per_atom": 14, "magnetic_order": "none"}, "notes_on_the_results": {"notes": ["The remaining notes are on the crystal's structure and ground state.", "The crystal lies 14 meV per atom above another structure of this formula, one from OQMD in space group C2/m."]}, "run_times": {"this_property": ["r²SCAN relaxation in a fixed cell for the elastic constants, 9 runs (48 atoms, 24 k-points): from 21 s (2 steps) to 67 s (9 steps) on 16 vCPUs, summing to 6.5 min."]}}